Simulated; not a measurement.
{"formula": "TiCr3Al2C2", "space_group": "P3m1", "property": "magnetic ground state among collinear orders", "method": {"name": "r²SCAN", "program": "dft", "known_error": "On metals of V to Ni other than oxides and halides in our tests, it told rightly whether a magnet has a net moment or is an antiferromagnet in 82 of 96, made strong magnets' net moments 14% too large on average, and gave moments to 13 of 22 that have no magnetic order. Its competing phases and elements may have used any of our builds. Put on one zero, their energies agreed within 0.13 meV per atom in nine of ten, but about one magnetic run in fifty ended in another state."}, "notes": ["The moments are spins alone, and a site's is that within a sphere whose radius is about 0.4 of its atom's shortest bond.", "A label such as Cr1 counts that element's sites, in the structure's order.", "r²SCAN puts the magnetic metals Cr, Fe and Co too low in energy beside many of their compounds, so one that has been made can seem unstable, most of all where that element is among its competing phases.", "Plain r²SCAN's moments in the antiferromagnetic metals that we tested were about right where the measured ones are large, but 1 to 2 μB too high where those are about 2 μB or less. Plain r²SCAN also gives moments, small or large, to many metals that have no magnetic order."], "caution": "Some of these results are doubtful; see the notes after them.", "structure": {"cell": {"a": 2.902, "c": 13.006}, "sites": [["Ti", "1a", 0, 0, 0], ["Cr", "1a", 0, 0, 0.3355], ["Cr", "1b", "1/3", "2/3", 0.5004], ["Cr", "1b", "1/3", "2/3", 0.8244], ["Al", "1a", 0, 0, 0.6615], ["Al", "1b", "1/3", "2/3", 0.1765], ["C", "1c", "2/3", "1/3", 0.4169], ["C", "1c", "2/3", "1/3", 0.9054]], "relaxed_in": "r²SCAN", "starting_structure": "a calculated one from the Materials Project"}, "values": {"magnetic_order": "antiferromagnetic", "kind_of_order_is_decided_in_this_method": true, "net_moment_μB_per_formula_unit": 0.0, "site_moments_μB": {"Ti": [0.1, -0.1], "Cr1": [1.08, -1.08], "Cr2": [1.44, -1.44], "Cr3": [1.34, -1.34], "Al1": [0.03, -0.03], "C1": [0.09, -0.09], "C2": [0.04, -0.04]}, "list_of_orders": [{"order": "the ground state's order (spins opposed in 2/3 of the Cr1–Cr2 pairs at 2.69 Å, none of the Cr2–Cr3 pairs at 4.24 Å and 2/3 of the Cr1–Cr3 pairs at 6.83 Å)", "energy_meV_per_magnetic_atom": -39}, {"order": "spins opposed in 2/3 of the Cr1–Cr2 pairs at 2.69 Å, none of the Cr2–Cr3 pairs at 4.24 Å and 1/3 of the Cr1–Cr3 pairs at 6.83 Å", "energy_meV_per_magnetic_atom": -36}, {"order": "spins opposed in all of the Cr1–Cr2 pairs at 2.69 Å, none of the Cr2–Cr3 pairs at 4.24 Å and none of the Cr1–Cr3 pairs at 6.83 Å", "energy_meV_per_magnetic_atom": -0.9}, {"order": "parallel spins (0.2 to 1.5 μB on Cr)", "energy_meV_per_magnetic_atom": 0}]}, "ground_state": {"method": "r²SCAN", "program": "dft", "energy_above_hull_meV_per_atom": 96}, "notes_on_the_results": {"notes": ["By their coarse meshes of k-points, the list's energies can be several meV off.", "Spins are opposed in 2/3 of the Cr1–Cr2 pairs at 2.72 Å and in 2/3 of the Cr1–Cr1 pairs at 2.90 Å. The spins form alternating (110) layers, 1.5 Å apart.", "This is the lowest state found from 23 collinear starts. The list's distances and energies, per Cr, are from rougher runs with fewer k-points, on the structure relaxed from parallel spins. With the two compared states relaxed and with the full k-points, this state lies 52 meV per Cr below parallel spins. The list leaves out further states, from +24 up.", "In its magnetic order, a distortion strains the crystal by up to 0.6% and shifts atoms by up to 0.03 Å, which is averaged out in the structure that is given."]}}